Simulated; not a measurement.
{"formula": "Ca2LaAg2Al7", "space_group": "R-3m", "property": "relaxed structure and formation energy", "method": {"name": "r²SCAN", "program": "dft", "known_error": "On alloys and other crystals with few anions or none in our tests, it missed measured formation enthalpies by 0.05 eV per atom and volumes by 1.5% on average. Its competing phases and elements may have used any of our builds. Put on one zero, their energies agreed within 0.13 meV per atom in nine of ten, but about one magnetic run in fifty ended in another state."}, "notes": ["A learned potential took the relaxation's first steps, and DFT finished it. No distortion of lower symmetry was looked for, except any that an order of spins or orbitals brings, so the crystal may be unstable against one.", "The hull is built from a list of measured and predicted phases of these elements, in the same method. Most of those were relaxed by a learned potential and then loosely by DFT, which in a few left the potential's cell as it was.", "In our tests the cohesive energies of 22 transition metals missed by 0.4 eV per atom on average, and a compound carries its elements' errors in proportion.", "The states at the Fermi level are averaged over about 0.1 eV.", "A label such as Al1 counts that element's sites, in the structure's order.", "The formation energy is relative to fcc Ca, double hcp La, fcc Ag and fcc Al.", "Our list of phases has no other structure of this formula, so none was compared."], "values": {"formation_energy_eV_per_atom": -0.393, "energy_above_hull_meV_per_atom": 7, "cohesive_energy_eV_per_atom": 3.64, "band_gap_eV": 0.0, "states_at_fermi_level_per_eV_per_atom": 0.39, "unenhanced_sommerfeld_coefficient_mJ_per_K2_per_mol_of_atoms": 0.91, "density_g_per_cm3": 4.21, "volume_Å3_per_atom": 20.48, "magnetic_order": "none", "dimensions_of_bonding": 3, "is_polar": false, "nearest_neighbours_Å": {"Ag–Al": 2.71, "Al–Al": 2.76, "Ca–Al": 3.25, "La–Ag": 3.25}, "neighbours": {"Ca": "12 Al (6 at 3.25, 3 at 3.31 and 3 at 3.32 Å), 3 Ca at 3.50 Å and 1 La at 3.83 Å", "La": "6 Ag at 3.25 Å, 12 Al at 3.58 Å and 2 Ca at 3.83 Å", "Ag": "6 Al (3 at 2.71 and 3 at 2.78 Å), 3 La at 3.25 Å and 3 Ag at 3.26 Å", "Al1": "6 Al at 2.80 Å and 6 Ca at 3.32 Å [icosahedron]", "Al2": "2 Ag at 2.71 and 2.78 Å, 5 Al (2 at 2.76, 1 at 2.80 and 2 at 2.87 Å), 3 Ca (2 at 3.25 and 1 at 3.31 Å) and 2 La at 3.58 Å [icosahedron]"}, "lowest_mixture_of_other_formulas": [{"formula": "LaAgAl3", "space_group": "Cmcm", "share_of_atoms": 0.417, "formation_energy_eV_per_atom": -0.469, "structure_is_from": "Alexandria"}, {"formula": "Ca3Ag2Al7", "space_group": "R-3m", "share_of_atoms": 0.333, "formation_energy_eV_per_atom": -0.338, "structure_is_from": "the Materials Project"}, {"formula": "Ca2AgAl3", "space_group": "P6_3/mmc", "share_of_atoms": 0.167, "formation_energy_eV_per_atom": -0.367, "structure_is_from": "Alexandria"}, {"formula": "CaAl2", "space_group": "Fd-3m", "share_of_atoms": 0.083, "formation_energy_eV_per_atom": -0.363, "structure_is_from": "the Materials Project"}], "energy_above_that_mixture_meV_per_atom": 7}, "structure": {"cell": {"a": 5.635, "c": 26.812}, "sites": [["Ca", "6c", 0, 0, 0.1428], ["La", "3a", 0, 0, 0], ["Ag", "6c", 0, 0, 0.3358], ["Al", "3b", 0, 0, 0.5], ["Al", "18h", 0.1635, 0.8365, 0.2508]], "relaxed_in": "r²SCAN", "before_relaxation": {"source": "a calculated one from the Open Quantum Materials Database", "space_group": "R-3m", "cell": {"a": 5.657, "c": 26.785}, "sites": [["Ca", "6c", 0, 0, 0.1425], ["La", "3a", 0, 0, 0], ["Ag", "6c", 0, 0, 0.3359], ["Al", "3b", 0, 0, 0.5], ["Al", "18h", 0.1632, 0.8368, 0.2504]]}}, "notes_on_the_results": {"notes": ["No moments survive from a start with parallel spins."]}, "run_times": {"relaxation_and_ground_state": ["The learned potential PET-MAD, first guess at the structure, which DFT may not use (12 atoms): 11 s on 4 vCPUs (AMD EPYC).", "r²SCAN single point, 4 runs (12 atoms): from 10 s (196 k-points, light settings) to 16 s (392 k-points) on 4 vCPUs (AMD EPYC), summing to 53 s.", "r²SCAN relaxation (12 atoms, 196 k-points, 4 steps): 10 s on 16 vCPUs (AMD EPYC).", "r²SCAN single point with band energies (12 atoms, 196 k-points, bands at 98 k-points): 9 s on 16 vCPUs (AMD EPYC).", "Together these used 9.3 vCPU-minutes."]}}